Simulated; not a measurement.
{"formula": "Ba2Mn2F11", "space_group": "P3_2", "property": "magnetic ground state among collinear orders", "method": {"name": "r²SCAN+U (U = 1.7 eV on Mn)", "program": "dft", "known_error": "On oxides and halides with a U in our tests, it told rightly whether a magnet has a net moment or is an antiferromagnet in 158 of 184, missed measured ordered moments by 0.3 μB on average, and gave an order to 10 of 11 that really have none. Its competing phases and elements may have used any of our builds. Put on one zero, their energies agreed within 0.13 meV per atom in nine of ten, but about one magnetic run in fifty ended in another state."}, "notes": ["The moments are spins alone, and a site's is that within a sphere whose radius is about 0.4 of its atom's shortest bond.", "A label such as Mn1 counts that element's sites, in the structure's order.", "In our tests on five chlorides and bromides, the gap in r²SCAN with a U was up to 1.5 eV too narrow. We have tested no fluoride, whose gap may be several eV too narrow."], "caution": "Some of these results are doubtful; see the notes after them.", "structure": {"cell": {"a": 7.483, "c": 13.639}, "sites": [["Ba", "3a", 0.033, 0.1824, 0], ["Ba", "3a", 0.0818, 0.4765, 0.5084], ["Mn", "3a", 0.133, 0.7345, 0.092], ["Mn", "3a", 0.4445, 0.1606, 0.5871], ["F", "3a", 0.053, 0.25, 0.6619], ["F", "3a", -0.0123, 0.757, 0.505], ["F", "3a", 0.0238, 0.2505, 0.328], ["F", "3a", 0.2194, 0.1723, 0.8274], ["F", "3a", 0.1518, 0.4783, 0.8596], ["F", "3a", 0.3074, 0.6683, 0.0285], ["F", "3a", 0.4748, 0.368, 0.6718], ["F", "3a", 0.2853, 0.2142, 0.5056], ["F", "3a", 0.5476, 0.5894, 0.834], ["F", "3a", 0.5999, 0.0959, 0.6646], ["F", "3a", 0.6573, 0.3283, 0.1912]], "relaxed_in": "r²SCAN+U (U = 1.7 eV on Mn)", "starting_structure": "a calculated one from the Materials Project"}, "values": {"magnetic_order": "ferromagnetic", "kind_of_order_is_decided_in_this_method": false, "net_moment_μB_per_formula_unit": 7.0, "magnetisation_T": 0.37, "site_moments_μB": {"Mn1": 3.21, "Mn2": 2.51, "F1": 0.06, "F5": 0.04}, "list_of_orders": [{"order": "parallel spins", "energy_meV_per_magnetic_atom": 0}, {"order": "spins opposed in none of the Mn1–Mn2 pairs at 3.58 Å, none at 3.70 Å, 2/3 at 5.29 Å and 2/3 of the Mn1–Mn1 pairs at 5.52 Å", "energy_meV_per_magnetic_atom": 0.3}, {"order": "spins opposed in 2/3 of the Mn1–Mn2 pairs at 3.58 Å, none at 3.70 Å, none at 5.29 Å and 2/3 of the Mn1–Mn1 pairs at 5.52 Å", "energy_meV_per_magnetic_atom": 3.2}, {"order": "spins opposed in all of the Mn1–Mn2 pairs at 3.58 Å, none at 3.70 Å, 2/3 at 5.29 Å and 1/3 of the Mn1–Mn1 pairs at 5.52 Å", "energy_meV_per_magnetic_atom": 4.4}]}, "ground_state": {"method": "r²SCAN+U", "program": "dft", "energy_above_hull_meV_per_atom": 67}, "notes_on_the_results": {"notes": ["By their coarse meshes of k-points, the list's energies can be several meV off.", "The crystal's relaxation moved far from the starting structure.", "The magnetic order is undecided, since the lowest states are too close to rank with confidence. One of them has opposed spins and no net moment, and the values are for another.", "This is the lowest state found from 19 collinear starts. The list's distances and energies, per Mn, are from rougher runs with fewer k-points, on the structure relaxed from parallel spins. With the full k-points, and relaxed only where that promised a gain, the best other state lies 0.3 meV per Mn higher. The list leaves out further states, from +4.2 up.", "The electrons with a U may settle in several states, and this is the lowest that a search found in this cell."]}}